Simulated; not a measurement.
{"material": "amorphous SiO₂/largely crystalline HfO₂ with an oxide layer of 50% Be and 50% Nb, at 10.9×10¹⁴ cations/cm²", "family": "thinner and thicker dipole layers between amorphous silica and largely crystalline hafnia", "design": {"dopant": "Nb", "codopant": "Be", "share": 50, "cations": 12}, "added_cations_1e14_per_cm2": {"Be": 5.44, "Nb": 5.44}, "method": "Learned potentials made this structure. NEP89 quenched the two films, and PET-MAD relaxed them, and then, with every mass set to 25 u, melted the middle of the stack at 5000 K, held it at 3200 K for 4.5 ps, cooled it to 1400 K in 9 ps and then to 100 K, and relaxed it. r²SCAN at 500 eV (PAW, Γ point, dipole correction) then relaxed it for up to 12 steps, towards 0.12 eV/Å. Atoms tagged 0 stayed where the potentials put them, and those tagged 2 moved as one body. The undoped stacks' and crystalline oxides' values were calculated beforehand in the DFT code, with the same PAW files. A threshold shift is the vacuum step of a blank, which is the same stack with a layer of HfO₂, less this stack's. The blank's layer has as many cations as this one. What HSE06 adds to the blank is taken from a blank with eight. No cell was tested for whether bonds still join the silica to the hafnia.", "check_against_measurements": "At this dose the method failed its check. With La, Al and Y, mean shifts from the blank were 0.37 V off, where predicting no shift gives 0.29, though the three came out in the measured order. From the stack with no layer, which wasn't the check's zero, they were 0.20 V off. The measured values were interpolated or scaled from other doses, and the other elements and quantities are unchecked at this one. No measured shift was compared for Be. No measured shift was compared for Nb.", "limits": "There is no silicon channel, gate metal or fixed charge, and the layer was put at the interface by hand. The potentials have no explicit long-range electrostatics. PET-MAD's energies favour large dipoles more than r²SCAN's do, so it probably exaggerates differences between layers. The slab's free faces can set its gap. The melt's height is fixed by an assumed volume for each oxide, which the added thickness mostly repeats.", "note": "This is one small glass. Its step scatters from glass to glass by 0.6 to 1.2 V, depending on the layer, so only the mean of many is a prediction. A state's shares are as the DFT code divides it among the atoms, and another division would give other shares.", "zero_of_the_shifts": "The blank only adds HfO₂ to HfO₂, which should shift nothing, yet its vacuum step lies 0.41 ± 0.05 V from that of the stack with no layer, for an unknown cause. So the zero of these shifts is unsure by about that much, and those from the blank were mostly more negative than the measured ones. This layer's mean shift is negative from the blank and positive from the stack with no layer, so the calculation doesn't show which way it moves a threshold.", "threshold_shift_of_all_cells_V": {"mean": -0.128, "standard_error": 0.07, "cells": 126, "mean_from_the_stack_with_no_layer": 0.292}, "r2SCAN": {"vacuum_step_hafnia_less_silica_eV": -2.022, "slab_gap_eV": 3.199, "highest_filled_state_shares": {"O": 0.95, "Si": 0.03, "Hf": 0.0, "Be": 0.02, "Nb": 0.0}, "lowest_empty_state_shares": {"O": 0.3, "Si": 0.0, "Hf": 0.03, "Be": 0.0, "Nb": 0.67}, "threshold_shift_V": 0.786, "largest_force_left_eV_per_angstrom": 0.092, "dopants": {"Be": {"effective_coordination_number": 2.91, "oxygen_bond_angstrom": 1.55, "share_of_its_oxygens_on_Si": 0.17, "share_of_its_oxygens_on_Hf": 0.25}, "Nb": {"effective_coordination_number": 4.61, "oxygen_bond_angstrom": 1.907, "share_of_its_oxygens_on_Si": 0.17, "share_of_its_oxygens_on_Hf": 0.3}}, "Si_O_Si_bridges": 45, "oxygens_on_one_Si": 6, "O_O_bonds": 0}, "structure_from_the_learned_potentials": {"cell_angstrom": [10.5, 10.5, 30.0], "elements": "O Si O O Si Si O O O O O Si O Si O Si O O Si O O O O Si Si O Si O Si O Si O O O Si Si O O Si O O O Si O Si O Si Si Si O O O Si Si O O O Si O O O O O O O Si O O O O O O O O O Hf Hf O O O O O O O O Hf O O O O O O O Hf O O O O O O Hf Hf O O O O Hf O Hf Hf O O O Hf Hf O O O O Hf O O O Hf O Hf O O O Hf Hf Hf O Hf O Hf O Hf Hf Hf Hf O O Hf O Be Nb O O O Be O O O O O Nb O O O O O Be O Be Nb O O O O Nb Be Be Nb Nb O O", "tags": "100000110010011000101101101111001010101110010001001100001110001000001010212211122222122112221212211112211111122111121221112122222222221111221111111111111111111111111111111111111", "positions_angstrom": [[8.439, 9.274, 9.707], [5.124, 1.172, 6.323], [5.323, 3.706, 8.66], [8.865, 1.651, 6.025], [7.66, 2.62, 6.544], [10.136, 1.412, 6.996], [7.81, 2.053, 12.314], [3.928, 0.425, 10.521], [8.237, 4.099, 6.292], [4.528, 6.225, 8.666], [10.18, 9.054, 11.866], [8.641, 9.618, 8.152], [7.549, 8.554, 5.301], [3.809, 1.09, 12.019], [3.175, 2.552, 11.909], [0.167, 6.698, 8.687], [8.772, 8.165, 7.45], [3.753, 8.69, 9.128], [2.939, 10.056, 9.557], [9.89, 0.076, 7.874], [1.369, 4.444, 11.958], [5.306, 1.231, 12.657], [0.75, 8.021, 7.89], [0.136, 7.51, 11.715], [0.304, 10.48, 11.349], [2.434, 0.303, 8.186], [7.298, 8.734, 10.72], [7.703, 7.514, 11.687], [2.296, 3.594, 11.019], [3.31, 4.416, 10.061], [5.025, 7.752, 8.711], [9.002, 6.321, 5.482], [6.277, 1.786, 10.331], [10.246, 2.674, 8.024], [8.618, 3.431, 11.945], [6.013, 2.256, 8.857], [9.63, 3.512, 13.227], [3.163, 4.462, 7.263], [10.349, 2.421, 9.673], [0.399, 6.874, 19.11], [6.951, 10.034, 11.622], [3.552, 1.296, 5.942], [1.809, 5.321, 6.961], [0.22, 0.919, 12.699], [9.44, 5.14, 6.51], [1.423, 5.681, 8.514], [2.34, 0.419, 6.576], [8.127, 6.259, 12.592], [8.935, 7.883, 5.842], [7.305, 10.165, 7.428], [10.022, 0.926, 10.267], [7.757, 4.81, 11.963], [4.047, 4.688, 8.655], [1.264, 8.144, 6.341], [5.156, 1.198, 7.96], [0.493, 4.634, 6.24], [6.121, 8.093, 9.834], [6.622, 1.111, 11.744], [9.323, 3.383, 10.491], [9.471, 5.82, 7.988], [0.996, 1.225, 6.171], [10.416, 8.448, 5.438], [9.776, 6.428, 12.669], [2.024, 6.709, 6.095], [6.22, 2.295, 5.832], [6.49, 9.203, 6.38], [7.465, 2.416, 8.148], [5.609, 8.139, 7.235], [10.337, 7.058, 10.195], [2.268, 9.375, 6.054], [1.39, 2.698, 10.007], [5.518, 10.246, 5.645], [4.479, 5.031, 24.649], [5.441, 6.515, 18.971], [6.963, 10.28, 22.882], [8.438, 3.281, 24.268], [9.478, 6.739, 20.552], [5.606, 8.359, 21.003], [2.896, 6.925, 18.728], [1.713, 3.277, 22.883], [4.481, 8.529, 24.646], [6.96, 3.282, 22.886], [9.685, 3.289, 22.681], [4.481, 1.53, 24.646], [1.125, 9.136, 14.682], [5.848, 5.031, 23.176], [4.438, 10.282, 22.689], [3.139, 1.346, 20.666], [8.368, 1.528, 20.625], [1.713, 6.777, 22.885], [2.039, 1.525, 24.696], [9.733, 1.533, 24.635], [8.319, 5.016, 21.011], [0.6, 5.028, 23.168], [3.097, 8.614, 20.731], [7.293, 8.532, 24.697], [2.038, 5.025, 24.698], [0.371, 1.601, 20.982], [2.768, 10.212, 18.674], [5.575, 1.63, 21.035], [1.602, 1.455, 19.295], [0.603, 8.526, 23.166], [4.434, 6.783, 22.69], [5.512, 3.464, 19.127], [3.516, 7.866, 13.85], [0.133, 3.302, 18.844], [6.8, 1.767, 19.257], [5.532, 5.095, 21.117], [6.849, 8.315, 19.217], [0.603, 1.527, 23.165], [7.294, 1.53, 24.696], [3.556, 8.571, 16.375], [3.156, 0.53, 15.897], [9.401, 10.296, 20.65], [4.092, 3.253, 20.542], [2.039, 8.529, 24.696], [8.015, 3.449, 19.041], [6.962, 6.78, 22.886], [1.716, 10.278, 22.88], [1.529, 5.014, 19.086], [1.103, 5.065, 16.987], [4.973, 8.881, 18.389], [9.732, 5.033, 24.642], [9.453, 3.31, 20.54], [9.733, 8.529, 24.637], [8.439, 6.779, 24.27], [4.433, 3.286, 22.691], [9.686, 6.782, 22.681], [7.291, 5.03, 24.699], [3.184, 3.276, 24.275], [8.439, 10.279, 24.266], [5.85, 1.53, 23.175], [9.689, 10.281, 22.681], [3.185, 10.277, 24.272], [6.657, 10.262, 19.733], [6.852, 5.0, 19.59], [0.244, 10.202, 19.165], [4.144, 6.804, 20.598], [3.185, 6.776, 24.275], [5.851, 8.531, 23.174], [4.522, 10.284, 20.426], [8.416, 8.542, 20.57], [0.352, 4.968, 20.871], [1.558, 8.574, 19.434], [7.864, 1.026, 17.636], [0.105, 2.795, 17.296], [4.351, 10.328, 17.222], [4.918, 1.066, 18.456], [1.573, 7.058, 12.251], [6.076, 6.91, 16.469], [1.948, 1.488, 16.034], [1.627, 9.924, 10.539], [1.698, 5.759, 14.346], [3.018, 5.121, 20.605], [5.891, 10.411, 16.008], [0.374, 8.515, 21.088], [7.837, 7.174, 15.744], [1.148, 1.655, 17.286], [8.985, 0.856, 15.107], [3.514, 5.7, 16.33], [8.273, 8.802, 14.985], [7.478, 6.349, 14.061], [0.998, 5.491, 12.945], [2.646, 3.241, 19.059], [10.165, 4.842, 16.336], [10.225, 2.012, 14.242], [1.452, 2.124, 14.753], [9.176, 6.053, 16.261], [2.999, 0.126, 13.022], [7.823, 8.78, 17.417], [7.766, 10.339, 16.227], [2.048, 5.44, 15.806], [2.393, 6.911, 13.559], [4.315, 7.026, 17.233], [2.811, 9.435, 14.507], [8.022, 6.587, 19.062], [9.917, 3.335, 16.027]]}, "structure_after_r2SCAN": {"cell_angstrom": [10.5, 10.5, 30.0], "elements": "O Si O O Si Si O O O O O Si O Si O Si O O Si O O O O Si Si O Si O Si O Si O O O Si Si O O Si O O O Si O Si O Si Si Si O O O Si Si O O O Si O O O O O O O Si O O O O O O O O O Hf Hf O O O O O O O O Hf O O O O O O O Hf O O O O O O Hf Hf O O O O Hf O Hf Hf O O O Hf Hf O O O O Hf O O O Hf O Hf O O O Hf Hf Hf O Hf O Hf O Hf Hf Hf Hf O O Hf O Be Nb O O O Be O O O O O Nb O O O O O Be O Be Nb O O O O Nb Be Be Nb Nb O O", "tags": "100000110010011000101101101111001010101110010001001100001110001000001010212211122222122112221212211112211111122111121221112122222222221111221111111111111111111111111111111111111", "positions_angstrom": [[8.455, 9.278, 9.708], [5.124, 1.172, 6.323], [5.323, 3.706, 8.66], [8.865, 1.651, 6.025], [7.66, 2.62, 6.544], [10.136, 1.412, 6.996], [7.868, 2.076, 12.312], [3.98, 0.448, 10.471], [8.237, 4.099, 6.292], [4.528, 6.225, 8.666], [10.282, 9.102, 11.895], [8.641, 9.618, 8.152], [7.549, 8.554, 5.301], [3.881, 1.096, 11.971], [3.248, 2.555, 11.864], [0.167, 6.698, 8.687], [8.772, 8.165, 7.45], [3.753, 8.69, 9.128], [2.981, 10.066, 9.533], [9.89, 0.076, 7.874], [1.446, 4.429, 11.984], [5.361, 1.252, 12.641], [0.75, 8.021, 7.89], [0.236, 7.56, 11.699], [0.4, 10.511, 11.32], [2.434, 0.303, 8.186], [7.311, 8.738, 10.716], [7.757, 7.523, 11.674], [2.34, 3.584, 11.003], [3.318, 4.446, 10.061], [5.025, 7.752, 8.711], [9.002, 6.321, 5.482], [6.311, 1.794, 10.326], [10.246, 2.674, 8.024], [8.699, 3.444, 11.971], [6.013, 2.256, 8.857], [9.755, 3.528, 13.209], [3.163, 4.462, 7.263], [10.371, 2.429, 9.669], [1.052, 6.942, 18.962], [6.99, 10.045, 11.625], [3.552, 1.296, 5.942], [1.809, 5.321, 6.961], [0.494, 1.014, 12.612], [9.44, 5.14, 6.51], [1.423, 5.681, 8.514], [2.34, 0.419, 6.576], [8.258, 6.3, 12.582], [8.935, 7.883, 5.842], [7.305, 10.165, 7.428], [10.056, 0.931, 10.263], [7.854, 4.836, 12.015], [4.047, 4.688, 8.655], [1.264, 8.144, 6.341], [5.156, 1.198, 7.96], [0.493, 4.634, 6.24], [6.122, 8.1, 9.841], [6.686, 1.132, 11.736], [9.367, 3.401, 10.496], [9.471, 5.82, 7.988], [0.996, 1.225, 6.171], [10.416, 8.448, 5.438], [9.895, 6.495, 12.654], [2.024, 6.709, 6.095], [6.22, 2.295, 5.832], [6.49, 9.203, 6.38], [7.465, 2.416, 8.148], [5.609, 8.139, 7.235], [10.38, 7.093, 10.196], [2.268, 9.375, 6.054], [1.415, 2.707, 10.0], [5.518, 10.246, 5.645], [5.174, 5.088, 24.493], [6.074, 6.57, 18.861], [7.659, 10.337, 22.725], [9.134, 3.337, 24.112], [10.138, 6.813, 20.396], [6.281, 8.396, 20.86], [3.543, 6.968, 18.575], [2.409, 3.334, 22.726], [5.177, 8.586, 24.49], [7.656, 3.338, 22.73], [10.381, 3.346, 22.525], [5.177, 1.587, 24.49], [1.603, 9.044, 14.879], [6.544, 5.088, 23.02], [5.134, 10.339, 22.533], [3.821, 1.393, 20.461], [9.044, 1.553, 20.453], [2.409, 6.834, 22.729], [2.734, 1.582, 24.54], [10.429, 1.589, 24.478], [8.998, 5.074, 20.85], [1.296, 5.084, 23.012], [3.77, 8.688, 20.538], [7.988, 8.588, 24.541], [2.734, 5.082, 24.542], [1.06, 1.658, 20.821], [3.41, 10.272, 18.446], [6.252, 1.707, 20.879], [2.279, 1.53, 19.102], [1.299, 8.583, 23.009], [5.13, 6.839, 22.534], [6.175, 3.526, 18.961], [3.844, 7.89, 13.618], [0.807, 3.362, 18.708], [7.458, 1.81, 19.09], [6.214, 5.135, 20.968], [7.483, 8.368, 19.059], [1.299, 1.583, 23.008], [7.99, 1.586, 24.54], [4.27, 8.636, 16.151], [3.742, 0.588, 15.707], [10.123, 10.362, 20.493], [4.778, 3.314, 20.385], [2.734, 8.585, 24.54], [8.684, 3.491, 18.901], [7.658, 6.837, 22.73], [2.412, 10.335, 22.723], [2.2, 5.076, 18.968], [1.73, 5.092, 16.875], [5.615, 8.938, 18.201], [10.427, 5.09, 24.486], [10.12, 3.354, 20.387], [10.429, 8.586, 24.481], [9.135, 6.835, 24.113], [5.129, 3.342, 22.535], [10.382, 6.838, 22.524], [7.987, 5.087, 24.543], [3.88, 3.333, 24.119], [9.135, 10.336, 24.11], [6.546, 1.586, 23.018], [10.385, 10.338, 22.524], [3.881, 10.333, 24.116], [7.235, 10.31, 19.599], [7.524, 5.051, 19.437], [0.931, 10.27, 18.983], [4.806, 6.862, 20.464], [3.881, 6.833, 24.119], [6.547, 8.588, 23.018], [5.205, 10.339, 20.282], [9.096, 8.641, 20.362], [1.027, 5.032, 20.725], [2.224, 8.639, 19.252], [8.538, 0.997, 17.544], [0.813, 2.939, 17.142], [4.957, 10.408, 17.047], [5.575, 1.14, 18.262], [1.694, 7.095, 12.202], [6.729, 6.897, 16.477], [2.562, 1.592, 15.788], [1.683, 9.909, 10.507], [2.073, 5.814, 14.261], [3.692, 5.182, 20.476], [6.525, 10.511, 15.854], [1.061, 8.59, 20.924], [8.444, 7.25, 15.666], [1.852, 1.799, 17.097], [9.575, 0.95, 15.026], [4.095, 5.84, 16.122], [8.846, 8.857, 14.831], [7.73, 6.437, 14.096], [1.284, 5.574, 12.902], [3.328, 3.321, 18.915], [10.802, 4.942, 16.174], [10.7, 2.167, 14.146], [1.977, 2.232, 14.547], [9.838, 6.148, 16.04], [3.087, 0.094, 12.946], [8.446, 8.802, 17.257], [8.385, 10.383, 16.077], [2.623, 5.521, 15.668], [2.654, 7.003, 13.428], [4.949, 7.095, 17.092], [3.229, 9.42, 14.442], [8.674, 6.653, 18.922], [10.515, 3.436, 15.911]]}, "run_times": ["melt and quench of 2 cells with the learned potential PET-MAD, 64 runs (177 atoms): 2,100 to 5,420 s each on 4 vCPUs (AMD EPYC, Intel Xeon).", "r²SCAN relaxation, 127 runs (177 atoms): 115 to 738 s each on 16 vCPUs (AMD EPYC, Intel Xeon).", "HSE06 single point, 4 runs (177 atoms): 435 to 541 s each on 16 vCPUs (AMD EPYC)."]}